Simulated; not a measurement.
{"formula": "Cu2FeGeSe4", "space_group": "I-42m", "property": "dielectric response", "method": {"name": "r²SCAN finite displacements for the vibrations and the Born charges, by forces and Berry phases, and PBEsol+U (U = 3.5 eV on Fe) perturbation theory for the electronic permittivity, at 0 K, in its magnetic order and averaged over that order's domains", "program": "dft", "known_error": "In our tests on magnetic insulators, nearly all with a U, PBEsol's electronic permittivity on its own structures was typically 17% above the measured one (17 crystals, whose mean errors ran from 5 to 40%), and in CrN, where it stood in as it does here, both permittivities were about 35% above those of one measured film."}, "notes": ["The remaining notes are on the crystal's structure and ground state.", "r²SCAN can choose the wrong magnetic order, or give one to a crystal that really has none."], "caution": "Some of these results are doubtful; see the notes after them.", "values": {"static_permittivity": null, "electronic_permittivity": null, "ionic_permittivity": null, "refractive_index": null, "principal_refractive_indices": null, "birefringence": null, "reflectance_below_the_gap": null, "electronic_polarisability_Å3_per_formula_unit": null, "static_permittivity_tensor": null, "electronic_permittivity_tensor": null, "born_charges_e": null, "infrared_active_frequencies_cm-1": null, "permittivity_that_each_adds": null, "other_optical_frequencies_cm-1": null, "highest_polar_longitudinal_frequency_cm-1": null}, "structure": {"cell": {"a": 5.611, "c": 11.005}, "sites": [["Cu", "4d", 0, 0.5, 0.25], ["Fe", "2a", 0, 0, 0], ["Ge", "2b", 0, 0, 0.5], ["Se", "8i", 0.2519, 0.2519, 0.128]], "relaxed_in": "r²SCAN", "starting_structure": "a calculated one from the Materials Project"}, "ground_state": {"method": "r²SCAN", "program": "dft", "energy_above_hull_meV_per_atom": 12, "magnetic_order": "antiferromagnetic"}, "notes_on_the_results": {"notes": ["Perturbation theory here doesn't take r²SCAN with spin, so the electronic permittivity is PBEsol+U's, on the same structure. HSE06 gave no electronic permittivity. The response to a field didn't converge with the k-points of our usual mesh, and no finer one was run. So PBEsol stood in for HSE06, with a U of 3.5 eV on Fe. In our tests PBEsol+U's value was 8 to 34% above HSE06's in seven magnets, and 81% in one with a narrow gap, so it doesn't compare well with another crystal's in HSE06.", "The numbers that follow are only as calculated, and are too unsure to count as results. The response to a field didn't converge with the k-points of our usual mesh, and a run on a finer one gave no result. The DFT code puts the error of ε∞ at 1.8.", "Electronic permittivity ε∞, with the ions held: 13.94 in the plane of a and b and 14.61 along c, with a mean of 14.16. Well below the gap and above the vibrations, the mean gives a refractive index of 3.763, and the birefringence is 0.090, with the higher index for a field along c.", "Born charges in e, as means over directions: Cu +0.80, Fe +1.43, Ge +2.43, Se −1.36 (principal values −1.94, −1.25 and −0.90).", "Static permittivity, with the ions free and the cell held: 15.4 in the plane of a and b and 15.6 along c, with a mean of 15.5. Of the 1.32 that the ions add to the mean permittivity, 0.46 comes from the vibration at 246 cm⁻¹ (kinetic energy 59% Ge and 41% Se), 0.27 from that at 222 cm⁻¹ (56% Fe and 42% Se) and 0.25 from that at 262 cm⁻¹ (50% Ge, 31% Se and 18% Fe). The lowest vibration that adds 0.1 or more is at 194 cm⁻¹ (56% Se and 44% Cu), and adds 0.22. The polar vibrations' mean frequency, weighted by what each adds and taken over inverse squares, is 225 cm⁻¹. That leaves out those under 156 cm⁻¹, which together add only 0.03.", "Optical vibrations at Γ, without the longitudinal shift, in cm⁻¹: 69* (×2), 74, 91*, 93* (×2), 156*, 167, 168* (×2), 179, 192, 194* (×2), 213, 222* (×2), 232*, 246* (×2), 262*. Those marked * are infrared-active. The lowest optical vibration's kinetic energy is 43% Se, 34% Cu and 17% Fe, and the highest one's 50% Ge, 31% Se and 18% Fe. With the field that a long polar wave brings, the highest frequency in any direction is 268 cm⁻¹.", "For comparison, the crystal was relaxed again and calculated wholly in PBEsol, with a U of 3.5 eV on Fe. Its volume there is 1.1% smaller. That gives a mean electronic permittivity of 14.10 and a static one of 15.6, with the lowest vibration at 61 cm⁻¹. That relaxation, and any run in PBEsol with phonons or Berry phases, count in this record's times, but not in its values.", "The remaining notes are on the crystal's structure and ground state.", "Without a U, the gap in r²SCAN of a compound with moments on an open d shell can be several times too narrow."]}, "run_times": {"this_property": ["r²SCAN finite-difference Γ-point phonons with their ground state (16 atoms, 120 k-points, spin-polarised): 59 min on 16 vCPUs (AMD EPYC).", "r²SCAN single point with Berry-phase polarisation, 25 runs (16 atoms, 7×7×7 k-mesh, spin-polarised): 6.8 to 16 min each on 16 vCPUs (AMD EPYC), summing to 5.8 h.", "HSE06 single point (16 atoms, 30 k-points, spin-polarised): 2.0 min on 16 vCPUs (AMD EPYC).", "HSE06 DFPT permittivity and Born charges with their ground state (16 atoms, 30 k-points, spin-polarised): 96 min on 32 vCPUs (AMD EPYC).", "PBEsol+U single point, 6 runs (16 atoms, spin-polarised): from 15 s (24 k-points, light settings) to 24 s (25 k-points, light settings) on 4 vCPUs (AMD EPYC), summing to 1.9 min.", "PBEsol+U single point, 3 runs (16 atoms, spin-polarised): from 21 s (120 k-points) to 26 s (160 k-points) on 16 vCPUs (AMD EPYC), summing to 72 s.", "PBEsol+U search for the lowest filling of the orbitals, 3 runs (16 atoms, spin-polarised, light settings): from 15 s (15 k-points) to 27 s (12 k-points) on 4 vCPUs (AMD EPYC), summing to 64 s.", "PBEsol+U single point with band energies, 6 runs (16 atoms, 120 k-points, spin-polarised): from 17 s (bands at 5 k-points) to 78 s (bands at 140 k-points) on 16 vCPUs (AMD EPYC), summing to 4.1 min.", "PBEsol+U DFPT permittivity and Born charges with their ground state, 2 runs (16 atoms, spin-polarised): 24 min (120 k-points) and 3.6 h (480 k-points) on 32 vCPUs.", "PBEsol+U DFPT permittivity and Born charges with their ground state, out of memory (16 atoms, 480 k-points, spin-polarised): 1.7 min on 16 vCPUs (AMD EPYC).", "PBEsol+U relaxation (16 atoms, 64 k-points, spin-polarised, 5 steps): 26 s on 16 vCPUs (AMD EPYC).", "PBEsol+U DFPT Γ-point phonons, permittivity and Born charges with their ground state (16 atoms, 120 k-points, spin-polarised): 90 min on 32 vCPUs (Intel Xeon).", "Together these used 339 vCPU-hours."]}}